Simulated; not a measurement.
{"formula": "KMnP", "space_group": "P4/nmm", "property": "refractive index and optical absorption", "method": {"name": "r²SCAN+rVV10 by independent particles, moved to HSE06's gap, without excitons, local fields, phonons or spin–orbit coupling", "program": "dft", "known_error": "We have no test on magnets, and in our tests on 54 other crystals with direct gaps over 1.2 eV, it missed the refractive index measured below the gap by 3% on average."}, "notes": ["In a magnet one shift for all transitions is crude, and those within an ion's own shell, which colour many such crystals, are missing.", "The onsets share the error of HSE06's gap. In our tests on 44 magnetic insulators of 3d metals, HSE06 missed the measured gap, mostly an edge of absorption, by 0.7 eV on average, and was usually too wide.", "The remaining notes are on the crystal's structure and ground state.", "Without a U, the gap in r²SCAN+rVV10 of a compound with moments on an open d shell can be several times too narrow.", "r²SCAN+rVV10 can choose the wrong magnetic order, or give one to a crystal that really has none."], "caution": "The crystal's structure or ground state is in some doubt; see the notes after the results.", "structure": {"origin_choice": 2, "cell": {"a": 4.192, "c": 7.607}, "sites": [["K", "2c", 0.25, 0.25, 0.3561], ["Mn", "2a", 0.75, 0.25, 0], ["P", "2c", 0.25, 0.25, 0.8235]], "relaxed_in": "r²SCAN+rVV10", "starting_structure": "a calculated one from the Materials Project"}, "values": {"refractive_index_at_long_wavelengths": 2.65, "electronic_permittivity": 7.02, "refractive_index_at_589_nm": 3.16, "refractive_index_at_589_nm_by_polarisation": {"across c": 3.33, "along c": 2.77}, "birefringence_at_long_wavelengths": 0.26, "birefringence_at_589_nm": 0.558, "abbe_number": null, "onset_of_direct_absorption_at_1_per_μm_eV": 2.16, "onset_above_band_gap_eV": 0.03, "onset_of_direct_absorption_at_10_per_μm_eV": 2.57, "direct_absorption_at_589_nm_per_μm": 0, "efficiency_of_an_ideal_solar_cell_0.5_μm_thick_by_direct_absorption_percent": 19.1}, "ground_state": {"method": "r²SCAN+rVV10", "program": "dft", "energy_above_hull_meV_per_atom": 0, "magnetic_order": "antiferromagnetic"}, "notes_on_the_results": {"notes": ["Every transition is moved up by 0.75 eV, which makes the least direct gap 2.14 eV, as in HSE06. That is also its band gap.", "The transition across r²SCAN+rVV10's least direct gap is allowed: its Kane energy 2|p|²/m is 1.27 eV, as a mean over polarisations (1.9 across c and 0.00 along c). That is summed over the 4 transitions within about 0.03 eV of the lowest.", "Some polarisation reaches 1 per μm at 2.15 eV, and at 2.38 eV all of them do, a spread of 0.23 eV. By axis, it is first reached at 2.15 eV across c and 2.38 eV along c.", "Up to 9 eV, the mean ε₂, smoothed, has peaks of 9.5 at 3.4 eV and 6.5 at 6.8 eV.", "The mean index rises by 0.5608 from 656 to 486 nm, for an Abbe number of 3.9, which doesn't count, since the crystal absorbs at or near those wavelengths.", "Sunlight (AM1.5G) offers 11.9 mA/cm² above the band gap of 2.13 eV, of which a film 500 nm thick on a mirror, with no reflection at its front, absorbs 11.3. With only the radiative loss of a perfect absorber with that gap, a film's efficiency would be 19.1%.", "The remaining notes are on the crystal's structure and ground state.", "The crystal's relaxation moved far from the starting structure.", "The crystal's strongest bonds, judged by their lengths, formed layers before its relaxation, and now form a three-dimensional network."]}, "run_times": {"this_property": ["HSE06 single point with band energies (12 atoms, 36 k-points, bands at 4 k-points, spin-polarised): 28 s on 16 vCPUs (AMD EPYC).", "r²SCAN+rVV10 single point with independent-particle optics, 2 runs (12 atoms, 128 k-points, spin-polarised): 59 s (1 k-point for the optics, 38 empty bands) and 11 min (71 empty bands) on 4 vCPUs (AMD EPYC).", "Together these used 57 vCPU-minutes."]}}